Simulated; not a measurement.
{"formula": "SrPdSn3", "space_group": "I4mm", "property": "dilute substitutional solute", "of": {"solute": "Mn"}, "method": {"name": "r²SCAN supercell, relaxed in a fixed cell and corrected for its strain", "program": "dft", "known_error": "In pure non-magnetic metals, plain r²SCAN missed 22 measured heats of solution by 0.13 eV on average and up to 0.5, 32 changes of volume by 0.6 Å³ and up to 3.8, with transition metals' the worst, and 18 bindings with a vacancy by 0.07 eV and up to 0.2, and all three heats at saturation were 0.3 to 0.7 eV too high; no compound was checked."}, "notes": ["One atom of Mn took the place of one of Pd or Sn or Sr in a supercell of 50 atoms that repeats every 10.8 Å, and the atoms were relaxed in the fixed cell. Each of four unlike sites was calculated.", "An element's sites are numbered in the order in which the structure lists them.", "The values leave out spin–orbit coupling."], "structure": {"cell": {"a": 4.831, "c": 11.286}, "sites": [["Sr", "2a", 0, 0, 0], ["Pd", "2a", 0, 0, 0.3535], ["Sn", "2a", 0, 0, 0.585], ["Sn", "4b", 0, 0.5, 0.2498]], "relaxed_in": "r²SCAN", "starting_structure": "a measured one from the Crystallography Open Database"}, "values": {"replaces": "Pd", "heat_of_solution_from_its_element_eV": 0.43, "chemical_potential_of_the_replaced_atom_for_that_heat_from_its_element_eV": -1.14, "replaces_at_saturation": "Sn", "site_at_saturation": ["Sn", "4b", 0, 0.5, 0.2498], "heat_of_solution_at_saturation_eV": 0.5, "change_of_volume_Å3_per_solute_atom": 5.5, "solute_moment_μB": 3.8}, "ground_state": {"method": "r²SCAN", "program": "dft", "energy_above_hull_meV_per_atom": 0, "magnetic_order": "none"}, "notes_on_the_results": {"notes": ["Its heat of solution on Pd is 0.43 eV, counted from antiferromagnetic δ-Mn (space group Im-3m, lower in r²SCAN than its usual form). That is for the growth of the host that favours the solute most, with a chemical potential, counted from the element at 0 K, of −1.14 eV for Pd, in equilibrium with elemental Sn and solid SrSn₂ (structure by analogy). The heat would be 0.46 eV on Sn2, 0.77 eV on Sn1 and 1.40 eV on Sr, in the growth that favours each. So those differences needn't be site preferences. The Mn prefers the site of Pd to that of Sn2 by 0.12 eV where the host is grown poorest in Pd, the site of Sn2 to that of Pd by 0.06 eV where it is poorest in Sn, and the site of Sn2 to that of Pd by 0.01 eV where it is poorest in Sr. At saturation the heat on Sn2 is 0.50 eV, with chemical potentials, counted from the elements at 0 K, of −0.04 eV for Mn and −0.09 eV for Sn, in equilibrium with solid Mn₃Sn (structure by analogy) and solid SrPdSn₂ (structure by analogy). That heat depends on how stable solid Mn₃Sn and solid SrPdSn₂ really are, for which only a predicted structure was used. The higher the heat at saturation, the less dissolves.", "With the Mn on Pd, relaxing moves the nearest atoms: 5 Sn by 0.04 Å outwards on average. The Mn ends 0.03 Å off the site, and as nearest neighbours has 5 Sn at 2.66 to 2.72 Å. By the cell's stress and the host's bulk modulus, each atom of Mn would swell the crystal by 5.5 Å³, or 21% of a mean atom's volume. The Mn has a moment of 3.77 μB. A real solute's may fluctuate or be screened, which this calculation can't show, and its size and heat depend on it. The cell has a net moment of 3.77 μB, along the solute's.", "On Sn2 the Mn would change the volume by −8.4 Å³, has a moment of 4.25 μB, and has 2 Pd at 2.67 Å and 2 Sn at 2.94 Å. On Sn1 it would change the volume by −9.1 Å³, has a moment of 4.14 μB, and has 1 Pd at 2.59 Å and 4 Sn at 2.90 Å. On Sr it would change the volume by −0.1 Å³, ends 1.60 Å off the site, has a moment of 4.31 μB, and has 2 Pd at 2.78 to 2.81 Å and 4 Sn at 2.86 to 3.22 Å.", "No site between the atoms was calculated. Each cell was relaxed again after the Mn had been pushed 0.3 Å off its place, so that no symmetry could hold it. That gained no more than 0.02 eV. A lower form may still have been missed. Zero-point motion and the entropy of vibrations are left out."]}, "run_times": {"this_property": ["Choice of a supercell: 4 s on 16 vCPUs (Intel Xeon).", "r²SCAN single point, 11 runs: from 17 s (5 atoms, 1,200 k-points) to 11 min (50 atoms, 120 k-points, spin-polarised) on 16 vCPUs, summing to 44 min.", "r²SCAN relaxation in a fixed cell, 16 runs (50 atoms, 12 k-points): from 41 s (4 steps) to 5.2 min (spin-polarised, 14 steps) on 16 vCPUs (AMD EPYC), summing to 31 min.", "Together these used 20 vCPU-hours.", "Its runs, timed or not, include those on the perfect crystal, but not any shared ones behind its elements' energies and its competing phases."]}}